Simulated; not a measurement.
{"title": "Selective deposition: a molecule's loss from a full layer of APTES [(3-aminopropyl)triethoxysilane] on amorphous Si₃N₄ with 4.3 NH₂ and 4.3 NH per nm², by heat", "notation": "A star marks what is bound to the surface. Where an atom or a bond is called the face's, it may be the layer's.", "scope": "Only a few sorts of loss were searched, and “the by-product” is whatever leaves the layer. The molecule's going back as it came isn't among them. A step that takes a proton of the face's was tried only for a molecule with one nearby. No other isomer of what leaves was searched.", "series": [{"series": "Selective deposition: a molecule's loss from a layer of APTES [(3-aminopropyl)triethoxysilane] on each surface, by heat", "what_changes": "the surface"}, {"series": "Selective deposition: a molecule's loss from a layer of each inhibitor on amorphous Si₃N₄ with 4.3 NH₂ and 4.3 NH per nm², by heat", "what_changes": "the inhibitor"}], "method": {"slab": "The slab was cut from a glass that learned NEP potentials quenched from the melt, and that r²SCAN+rVV10 relaxed to zero stress. Its lower part is held, and the cut bonds there are capped with H. The learned PET-MAD-S 1.6 annealed both the glass and the slab's top, and r²SCAN+rVV10 then chose among several forms. It carries a layer of SiC₉H₂₂NO₃ and H from APTES, held by N–Si bonds, in which each molecule has opened one of the face's own bonds (APTES → SiC₉H₂₂NO₃* + H*), with 2 in the cell, or 1.7 per nm². Learned potentials proposed that packing, and it's full by our own criterion. For each sort of loss up to three molecules were tried, from the half that the potential finds better held (or the nearest pairs, for a disulfide), and the easiest is given. A weaker one may go sooner, and the last ones later. For this record DFT relaxed all but the 39 held atoms of the slab's 179 (Si₃₃C₁₈H₇₄N₄₈O₆), in a periodic cell of 10.73 by 10.87 Å at 87° (1.16 nm²) that is 32.5 Å high.", "dft": "Plane-wave PAW DFT, with a cutoff of 540 eV (around which the plane waves fade out), the Γ point alone, Gaussian smearing of 0.01 eV and a dipole correction. Each gas is one molecule in a box, at the same cutoff. Structures were converged on r²SCAN+rVV10's own forces, to 0.03 eV/Å unless a doubt says otherwise, by our optimiser, in which a learned potential only chooses the next point. Each energy is then a single point with a search for lower electronic states, magnetic ones included. The values in HSE06-D3(BJ), optB88-vdW, rev-vdW-DF2 and ωB97M-V are such single points on r²SCAN+rVV10's structures, and not those methods' own minima or saddles.", "search_for_reactions": "The sorts of reaction were chosen by rule, from the molecule's groups and the face's sites. Each was searched with the potential PET-MAD (PET-MAD-S 1.6, learned from r²SCAN without spin), with D3(BJ) added, from many conformers at a few sites of each kind, by climbing from half-made bonds and by driving them. DFT followed the likeliest paths of the likeliest sorts, going by their tops and by how firmly their products are held. A product is its own path's, and a lower one may lie at another site. A saddle has a negative curvature in DFT, and was followed down on both sides. No barrier was searched for between the layer and a path's own start. A lower path, or another reaction altogether, may exist.", "warnings": "The optimiser's points go through the program's interface for dynamics, which can warn of a trajectory's energy whenever the search jumps to an unrelated structure. A real change of electronic state at a given structure shows against its single point, and is then listed as a doubt.", "states": "All of these are r²SCAN+rVV10's, unless a key names another method. An atom's number is its place in the cell, and a bonded neighbour is any atom within about 1.3 times the sum of the covalent radii, which at a saddle can be a mere contact. Energies count from the surface before the step, with any arriving gas far away. An imaginary wavenumber is from DFT's curvature along a direction that the optimiser's model gave, so its size is a lower limit. A slab's gap and edges are those of the whole thin slab at its k-points, surface states and underside included, so they aren't the material's own. Where a molecule has no bound empty level, its LUMO is a state of its box. The dipole is the whole cell's, and is positive where its positive end is on top. Lists of vibrations hold the other atoms still, and so can give a smaller imaginary one. Positions are those of the molecule and the atoms that hold it, with the vacuum along +z."}, "known_errors": ["This method's transition states missed our check against measurements: r²SCAN+rVV10 put 18 of 19, mostly of small molecules on silicon and metals, lower against the gas than experiments do, and was off by 0.38 eV on average (76% of their mean size, or 3.7 decades in a rate at 250 °C), and rev-vdW-DF2 by 0.30 eV (59%). A second check judged r²SCAN+rVV10's mean errors by pass marks that we fixed beforehand. Its measurements are mostly of small molecules, and its desorptions mostly of weakly bound ones, near 200 K. The 55 free-energy barriers to desorption from metals were 22% off, mostly too high, which passes, but is no better than guessing one value for all (rev-vdW-DF2 was 30% off, mostly too low, and misses). Without Au and Ag r²SCAN+rVV10's error is 32%, which would miss. The 31 on bare oxides and graphite were 18% off, which passes (rev-vdW-DF2 was 29% off, and misses). The 20 prefactors of desorption were 1.5 decades off, mostly too high, which only just passes, but is no better than guessing one value for all. The 16 free-energy barriers to a first reaction on metals were 26% off, mostly too low, which misses (rev-vdW-DF2 was 26% off, mostly too low, and misses). The 14 free-energy barriers to a layer's decomposition on metals were 51% off, mostly too high, which misses, and is no better than guessing one value for all (rev-vdW-DF2 was 50% off, and misses). The worst was four times too high, in a perfect layer that left its fragments no free site, and 3 more layers gave no value. The 10 chances that a precursor reacts at a collision were 4.2 decades off, too high in 8, which misses, and is no better than guessing one value for all (rev-vdW-DF2 was 4.0 decades off, too high in 8, and misses). About half of those references are our estimates from the dose that saturates a face, whereas the calculation is for its best site. The 12 chances that H₂ or CH₄ reacts at a collision with a metal were 1.6 decades off, too high in 12, which passes (rev-vdW-DF2 was 1.0 decades off, too high in 10, and passes). The 43 full layers' densities were 27% off, which misses. On metals the outcome was right for 42 of 43 molecules that react on heating, and 18 of 27 that leave whole, which misses. Another 5 of its slowest cases hadn't ended. No rate was checked for a precursor of Mo, Ru or Hf, on a native oxide, or for any precursor on a layer.", "Outside the rates, energies are electronic ones, extrapolated to no smearing, with no zero-point, thermal or entropy terms and no spin–orbit coupling. They hold for this slab and coverage, and the slab's size wasn't varied for this case.", "The layer is one small, perfect patch, and its neighbours' rearranging adds noise to every energy. A molecule beside a gap, a step or an earlier loss may go much sooner. One that has made further bonds to the face or to its neighbours, which this layer leaves out, may go much later.", "These are calculated steps on ideal slabs, and no forecast of whether or where a film grows, even where the methods agree. A rule that we built on such steps called 22 of 50 published cases of selective deposition rightly (44%), where always saying “no selectivity” gets 25.", "The Si₃N₄ slab isn't in its lowest form. The values here count from the slab as it was prepared, unless they say otherwise."], "doubts": ["This is one patch of 1.2 nm² of one glass, whose sites differ from each other and from other patches'. Its top has tetrahedra that share an edge, which may be unusually reactive."], "reactions": [{"sort": "loss of an alkene", "equation": "C₉H₂₂NO₃Si* → C₉H₂₀O₃Si + NH₂*", "reacting_bonds": {"where_the_path's_search_began": "with a hydrogen going to an NH bonded to one C and one Si, for the first molecule that was tried", "bonds_to_form": ["H160–N143"], "bonds_to_break": ["N143–C144", "C145–H160"]}, "outcome": "One saddle was found on the path.", "doubts": ["Some of these results are doubtful; see the notes after them."], "values": [{"quantity": "energy of the highest saddle, from the surface before it", "eV": {"r²SCAN+rVV10": 2.88, "HSE06-D3(BJ)": 2.88, "optB88-vdW": 2.79, "rev-vdW-DF2": 2.73, "ωB97M-V": 3.01}, "agreement": "The slab's 5 methods with dispersion agree on the sign, and span 0.28 eV, or 10% of r²SCAN+rVV10's value."}, {"quantity": "reaction energy with all the products on the surface, from the surface before it", "eV": {"r²SCAN+rVV10": 0.54, "HSE06-D3(BJ)": 0.58, "optB88-vdW": 0.41, "rev-vdW-DF2": 0.49, "ωB97M-V": 0.52}, "agreement": "The slab's 5 methods with dispersion agree on the sign, and span 0.17 eV, or 31% of r²SCAN+rVV10's value."}, {"quantity": "reaction energy with the by-product in the gas, from the surface before it", "eV": {"r²SCAN+rVV10": 1.59, "HSE06-D3(BJ)": 1.73, "optB88-vdW": 1.93, "rev-vdW-DF2": 1.47, "ωB97M-V": 1.78}, "agreement": "The slab's 5 methods with dispersion agree on the sign, and span 0.46 eV, or 29% of r²SCAN+rVV10's value."}, {"quantity": "desorption energy of the by-product, which includes the surface's relaxation afterwards, with no barrier searched for", "eV": {"r²SCAN+rVV10": 1.05, "HSE06-D3(BJ)": 1.16, "optB88-vdW": 1.51, "rev-vdW-DF2": 0.98, "ωB97M-V": 1.26}, "agreement": "The slab's 5 methods with dispersion agree on the sign, and span 0.53 eV, or 50% of r²SCAN+rVV10's value."}], "states": [{"state": "the path's start", "is": "a minimum", "energy_eV": 0.03, "lengths_Å": {"H160–N143": 2.61, "N143–C144": 1.45, "C145–H160": 1.09}}, {"state": "the saddle", "is": "a saddle", "energy_eV": 2.88, "lengths_Å": {"H160–N143": 1.15, "N143–C144": 1.54, "C145–H160": 1.75}, "angles_deg": {"C144–N143–H160": 84, "C145–H160–N143": 106}, "imaginary_wavenumber_per_cm": 806, "bonded_neighbours_Å": {"N143": "H157 1.02, H160 1.15, C144 1.54, Si69 1.79", "C144": "H159 1.09, H158 1.10, C145 1.51, N143 1.54", "C145": "H161 1.10, C144 1.51, C146 1.53", "H160": "N143 1.15"}, "bader_charges_e": {"N143": -1.42, "C144": 0.25, "C145": -0.25, "H160": 0.4}, "gap_eV": {"r²SCAN+rVV10": 2.55, "HSE06-D3(BJ)": 3.15}, "dipole_e_Å": 0.22}, {"state": "the path's end", "is": "a minimum", "energy_eV": 0.54, "lengths_Å": {"H160–N143": 1.01, "N143–C144": 3.53, "C145–H160": 2.97}, "bonded_neighbours_Å": {"N143": "H157 1.01, H160 1.01, Si69 1.72", "C144": "H158 1.08, H159 1.08, C145 1.33", "C145": "H161 1.09, C144 1.33, C146 1.49", "H160": "N143 1.01"}, "bader_charges_e": {"N143": -1.58, "C144": -0.06, "C145": -0.02, "H160": 0.39}, "gap_eV": {"r²SCAN+rVV10": 3.72, "HSE06-D3(BJ)": 4.48}, "dipole_e_Å": 0.54}, {"state": "the surface after the step", "is": "a minimum", "lengths_Å": {"H160–N143": 1.01}, "bonded_neighbours_Å": {"N143": "H157 1.01, H160 1.01, Si69 1.71", "H160": "N143 1.01"}, "bader_charges_e": {"N143": -1.58, "H160": 0.4}, "gap_eV": {"r²SCAN+rVV10": 3.87, "HSE06-D3(BJ)": 4.33}, "band_edges_from_the_vacuum_eV": {"r²SCAN+rVV10": {"highest_filled": -4.26, "lowest_empty": -0.39}, "HSE06-D3(BJ)": {"highest_filled": -4.89, "lowest_empty": -0.56}}, "dipole_e_Å": 0.67}, {"state": "the leaving gas", "is": "a molecule of SiC₉H₂₀O₃", "bonded_neighbours_Å": {"C144": "H158 1.08, H159 1.08, C145 1.33", "C145": "H161 1.09, C144 1.33, C146 1.49"}, "bader_charges_e": {"C144": -0.04, "C145": -0.03}, "homo_lumo_gap_eV": {"r²SCAN+rVV10": 5.5, "HSE06-D3(BJ)": 6.12}}], "vibrations_at_its_top": {"method": "r²SCAN+rVV10, harmonic, with imaginary wavenumbers written as negative", "moving_atoms": "C9H23NO3Si", "zero_point_energy_less_the_reactants_eV": -0.15, "wavenumbers_per_cm": [3470, 3347, 3111, 3103, 3099, 3094, 3092, 3091, 3080, 3071, 3020, 3018, 3015, 3014, 3010, 3010, 3005, 2981, 2965, 2963, 2932, 2888, 2009, 1517, 1515, 1509, 1493, 1485, 1481, 1480, 1475, 1473, 1471, 1469, 1425, 1414, 1402, 1392, 1386, 1385, 1371, 1369, 1329, 1320, 1311, 1306, 1285, 1230, 1222, 1194, 1190, 1184, 1158, 1127, 1117, 1112, 1108, 1094, 1093, 1082, 1057, 1006, 961, 944, 921, 907, 844, 828, 813, 812, 806, 798, 774, 755, 729, 694, 668, 637, 619, 532, 462, 439, 417, 412, 360, 345, 327, 304, 280, 273, 259, 254, 233, 212, 204, 197, 169, 152, 136, 121, 116, 107, 95, 83, 73, 63, 54, 50, 42, 29, -812]}, "positions_Å": {"the saddle": "Si69 2.38 8.90 13.58; N143 3.08 8.17 15.06; C144 2.64 8.68 16.45; C145 2.06 7.41 17.04; C146 0.89 7.51 18.02; Si147 -0.67 8.22 17.33; O148 -1.85 8.24 18.48; C149 -3.26 8.19 18.30; C150 -3.91 9.54 18.55; O151 -0.36 9.72 16.78; C152 -1.28 10.57 16.11; C153 -1.46 11.86 16.88; O154 -1.24 7.37 16.02; C155 -1.19 5.93 15.99; C156 -2.42 5.29 16.60; H157 4.08 8.00 15.00; H158 3.53 9.14 16.90; H159 1.89 9.46 16.31; H160 2.51 7.22 15.36; H161 2.87 6.83 17.50; H162 1.11 8.04 18.96; H163 0.64 6.49 18.35; H164 -3.51 7.83 17.29; H165 -3.65 7.45 19.01; H166 -3.62 10.27 17.79; H167 -3.62 9.93 19.53; H168 -5.00 9.44 18.53; H169 -2.25 10.07 15.98; H170 -0.87 10.77 15.11; H171 -0.51 12.40 16.92; H172 -1.79 11.66 17.90; H173 -2.21 12.49 16.40; H174 -1.12 5.67 14.93; H175 -0.27 5.58 16.47; H176 -2.53 5.57 17.65; H177 -2.33 4.20 16.55; H178 -3.32 5.57 16.06", "the surface after the step": "Si69 2.42 8.87 13.64; N143 3.14 8.21 15.05; H157 4.05 7.77 14.94; H160 3.12 8.78 15.89"}, "notes_on_the_results": {"doubts": ["In the saddle the molecule comes within 2.6 Å of its periodic image, so the values are those of a crowded layer."]}}], "rates": {"about": "Rates are by transition-state theory, from each named method's energies on r²SCAN+rVV10's structures, with a value for each temperature. The spread is the range of the methods' logarithms. rev-vdW-DF2 and optB88-vdW are close kin, so their agreement shows little. Gases are ideal, with their translation, rigid rotation, symmetry number and spin. Calculated vibrations are r²SCAN+rVV10's harmonic ones, of the whole molecule and of the surface's light atoms that it engages. A small imaginary one counts as real, and any under 50 cm⁻¹ is raised to that. Every site is taken to cover 0.2 nm², to match the calculated one, to ignore its neighbours and to trap each molecule that strikes it while it's empty. Desorption follows from that by detailed balance. “At once” marks a constant over kT/h, about 10¹³ s⁻¹, where this theory fails and no spread is given. A reaction's rate is how fast an unreacted site is converted for good, if that were its only reaction. A layer's group that leaves as a molecule counts as lost only once it's in the gas. Tunnelling, other conformers and a weakly bound molecule's free gliding are left out, so the spread isn't the whole error. These are single steps on an ideal face, and not rates of growth.", "celsius": [150, 250, 350, 450], "reactions": [{"equation": "C₉H₂₂NO₃Si* → C₉H₂₀O₃Si + NH₂*", "vibrations": "calculated", "over_its_transition_state": {"log10_prefactor_per_second_at_250_C": 12.5, "arrhenius_activation_energy_eV_at_250_C": {"r²SCAN+rVV10": 2.74, "rev-vdW-DF2": 2.6, "optB88-vdW": 2.65, "HSE06-D3(BJ)": 2.74, "ωB97M-V": 2.87}, "log10_rate_constant_per_second": {"r²SCAN+rVV10": [-20.1, -13.9, -9.6, -6.6], "rev-vdW-DF2": [-18.4, -12.5, -8.4, -5.5], "optB88-vdW": [-19.0, -13.0, -8.9, -5.9], "HSE06-D3(BJ)": [-20.1, -13.9, -9.7, -6.6], "ωB97M-V": [-21.6, -15.1, -10.7, -7.4], "spread": [3.2, 2.6, 2.3, 1.9]}}, "log10_reverse_rate_constant_per_second": {"r²SCAN+rVV10": [-16.5, -11.4, -7.9, -5.4], "rev-vdW-DF2": [-15.3, -10.4, -7.1, -4.7], "optB88-vdW": [-16.9, -11.7, -8.2, -5.6], "HSE06-D3(BJ)": [-16.0, -11.0, -7.6, -5.1], "ωB97M-V": [-18.2, -12.7, -9.1, -6.4], "spread": [2.9, 2.3, 2.0, 1.7]}, "desorption_of_its_by_product": {"log10_prefactor_per_second_at_250_C": 19.7, "arrhenius_activation_energy_eV_at_250_C": {"r²SCAN+rVV10": 0.95, "rev-vdW-DF2": 0.88, "optB88-vdW": 1.41, "HSE06-D3(BJ)": 1.06, "ωB97M-V": 1.16}, "log10_rate_constant_per_second": {"r²SCAN+rVV10": [8.3, 10.5, 11.9, 13.0], "rev-vdW-DF2": [9.1, 11.2, 12.5, "at once"], "optB88-vdW": [2.8, 6.1, 8.2, 9.8], "HSE06-D3(BJ)": [7.1, 9.5, 11.1, 12.3], "ωB97M-V": [5.8, 8.5, 10.3, 11.5], "spread": [6.3, 5.1, 4.3, null]}}, "log10_rate_per_site_per_second": {"r²SCAN+rVV10": [-20.1, -13.9, -9.6, -6.6], "rev-vdW-DF2": [-18.4, -12.5, -8.4, -5.5], "optB88-vdW": [-19.0, -13.0, -8.9, -5.9], "HSE06-D3(BJ)": [-20.1, -13.9, -9.7, -6.6], "ωB97M-V": [-21.6, -15.1, -10.7, -7.4], "spread": [3.2, 2.6, 2.3, 1.9]}}]}, "run_times": ["r²SCAN+rVV10 relaxation, with the learned potential PET-MAD choosing the steps, 2 runs (146 to 179 atoms): 44 to 383 s each on 16 vCPUs (AMD EPYC).", "r²SCAN+rVV10 single point, with a search for lower electronic states, 5 runs (146 to 179 atoms): 60 to 103 s each on 16 vCPUs (AMD EPYC, Intel Xeon).", "search for the step's paths with the learned potential PET-MAD and D3(BJ) (179 atoms): 7,430 s on 32 vCPUs (Intel Xeon).", "r²SCAN+rVV10 search for saddles and their ends in the DFT code, with the learned potential PET-MAD choosing the steps (179 atoms): 1,632 s on 16 vCPUs (AMD EPYC).", "r²SCAN+rVV10 relaxation of a molecule in the DFT code, with the learned potential PET-MAD choosing the steps (33 atoms): 57 s on 16 vCPUs (AMD EPYC).", "r²SCAN+rVV10 single point of a molecule in the DFT code, with a search for lower electronic states (33 atoms): 55 s on 16 vCPUs (AMD EPYC).", "rev-vdW-DF2 single point of a molecule in the DFT code, with a search for lower electronic states (33 atoms): 40 s on 16 vCPUs (Intel Xeon).", "optB88-vdW single point of a molecule in the DFT code, with a search for lower electronic states (33 atoms): 107 s on 16 vCPUs (AMD EPYC).", "HSE06-D3(BJ) single point of a molecule in the DFT code, with a search for lower electronic states (33 atoms): 67 s on 16 vCPUs (AMD EPYC).", "ωB97M-V single point of a molecule in the DFT code, with a search for lower electronic states (33 atoms): 275 s on 16 vCPUs (Intel Xeon).", "rev-vdW-DF2 single point, with a search for lower electronic states (179 atoms): 47 s on 16 vCPUs (AMD EPYC).", "optB88-vdW single point, with a search for lower electronic states (179 atoms): 58 s on 16 vCPUs (AMD EPYC).", "HSE06-D3(BJ) single point, with a search for lower electronic states (179 atoms): 196 s on 16 vCPUs (AMD EPYC).", "ωB97M-V single point, with a search for lower electronic states (179 atoms): 1,608 s on 16 vCPUs (Intel Xeon).", "rev-vdW-DF2 single points on 3 structures in the DFT code, with a search for lower electronic states (179 atoms): 470 s on 16 vCPUs (AMD EPYC).", "optB88-vdW single points on 3 structures in the DFT code, with a search for lower electronic states (179 atoms): 151 s on 16 vCPUs (AMD EPYC).", "HSE06-D3(BJ) single points on 3 structures in the DFT code, with a search for lower electronic states (179 atoms): 784 s on 16 vCPUs (Intel Xeon).", "ωB97M-V single points on 3 structures in the DFT code, with a search for lower electronic states (179 atoms): 1,542 s on 16 vCPUs (AMD EPYC).", "r²SCAN+rVV10 force constants by finite differences in the DFT code, 14 runs (33 to 179 atoms): 403 to 2,750 s each on 16 vCPUs (AMD EPYC, Intel Xeon)."]}